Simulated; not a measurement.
{"formula": "Ag2Ga2TeSe3", "space_group": "C2", "property": "point defect", "of": {"defect": "Si on Ga's site"}, "method": {"name": "r²SCAN+rVV10 supercell at one k-point, searched from several starting structures in PBEsol, corrected for its size, and set against HSE06's band edges", "program": "VASP 6.6.1, with our DFT code for the band edges and the permittivity, and pydefect 0.10.1 for the correction", "known_error": "Twenty donors' levels were 0.15 eV from measured ones on average, but the seven deeper than 0.1 eV were 0.4 off and the worst 1.4; formation energies were 0.5 eV off for Schottky and Frenkel pairs, nearly all in halides, and a like calculation of neutral oxygen vacancies was 0.8 eV off."}, "notes": ["Charges from +1 to −1 were calculated, in a supercell of 48 atoms whose images lie 11.1 Å apart. There, at one mean-value k-point, away from Γ, VASP relaxed ten defect structures with PBEsol, and then, with r²SCAN+rVV10, the best at each charge that the defect held. A relaxation stops, often at its first step in the second functional, once it is predicted to gain under 4 meV more in the first or 8 meV in the second, and that gain is counted. One that runs out of steps may have up to 50 meV left. The size correction (after Kumagai and Oba) uses a static permittivity of 10.8 to 11.1 by axis.", "Only the nearest neighbours are listed, so longer bonds may be left out.", "The remaining notes are on the crystal's structure and ground state.", "r²SCAN+rVV10 puts Cu's and Ag's filled d levels too high, so such a compound's gap is typically 0.6 to 1.1 eV too narrow, and can close."], "structure": {"cell": {"a": 12.629, "b": 6.01, "c": 6.144, "beta": 117.71}, "sites": [["Ag", "4c", 0.1343, 0, 0.8754], ["Ga", "4c", 0.1276, 0.4748, 0.3867], ["Te", "2a", 0, 0.7146, 0], ["Se", "2b", 0, 0.2561, 0.5], ["Se", "4c", 0.251, 0.2306, 0.286]], "relaxed_in": "r²SCAN+rVV10", "starting_structure": "a calculated one from the Materials Project"}, "values": {"host_band_gap_eV": 1.37, "stable_charges": [1, 0], "transition_levels": [{"charges": "+1/0", "above_valence_band_eV": 1.35, "below_conduction_band_eV": 0.01, "kind": "shallow donor"}], "formation_energy_with_fermi_level_at_valence_band_top_eV": {"+1": -0.14, "0": 1.21, "-1": 2.93}, "formation_energy_with_fermi_level_in_mid_gap_eV": 0.54, "growth_for_these_energies": {"favours_the_defect": "most", "chemical_potentials_from_elements_at_0_K_eV": {"Si": -0.2, "Ga": -0.72}, "in_equilibrium_with": ["the phases into which the crystal would decompose, in its place", "elemental Ag", "solid AgGaTe₂ from the Materials Project", "solid AgGaSiSe₄ from our own calculations"]}}, "ground_state": {"method": "r²SCAN+rVV10", "program": "our DFT code", "energy_above_hull_meV_per_atom": 12, "magnetic_order": "none"}, "notes_on_the_results": {"notes": ["Aligned by the mean electrostatic potential, HSE06's valence-band top lies 0.32 eV below r²SCAN+rVV10's, and its conduction-band bottom 0.25 eV above r²SCAN+rVV10's, whose gap is 0.79 eV with the supercell's settings. These values leave out spin–orbit coupling, which narrows the ground state's gap by 0.07 eV. Unless it is said below, a deep level stays put while those edges move, so its depth changes by that edge's shift.", "The level (+1/0) is shallow: no deeper state of its electron was found by a search that began in PBEsol, and a hydrogen-like model with a calculated band mass of 0.11 free-electron masses binds it by roughly 0.013 eV. No negative state was found to be stable in the gap (though the crossing (+1/−1) lies only 0.17 eV inside the conduction band).", "At a charge of +1, it has 3 Se at 2.31 Å and 1 Te at 2.52 Å, where Ga had 3 Se at 2.42 Å and 1 Te at 2.60 Å.", "At a charge of −1 it or the atoms near it can rearrange, but the best such structure that was found misses being stable by 0.36 eV where it comes nearest: it has 2 Se at 2.46 Å, 1 Te at 2.70 Å and 2 Ag at 2.74 to 2.96 Å, where Ga had 3 Se at 2.42 Å and 1 Te at 2.60 Å (of which 1 Se is now 3.95 Å away), and lies 1.8 Å off the site.", "These energies put the crystal 12 meV per atom above its competing phases of other formulas, which is within the functional's error, so it is taken as level with them, which narrows the chemical potentials' range or fixes them.", "With the Fermi level less than 0.14 eV above the valence-band top its energy is below zero, so it would form until it had pushed the Fermi level back."]}, "run_times": {"this_property": ["Our DFT code, r²SCAN single point, 2 runs (8 atoms): 11 s (48 k-points) and 19 s (200 k-points) on 4 vCPUs.", "Our DFT code, r²SCAN single point with band energies, 3 runs (8 atoms): from 8 s (120 k-points, bands at 5 k-points) to 81 s (120 k-points, bands at 194 k-points) on 4 vCPUs, summing to 1.7 min.", "Our DFT code, HSE06 single point with band energies (8 atoms, 75 k-points, bands at 2 k-points): 1.7 min on 16 vCPUs (AMD EPYC).", "Our DFT code, r²SCAN DFPT Γ-point phonons, permittivity and Born charges with their ground state (8 atoms, 120 k-points, 7×7×7 k-mesh for the density and further k-points of its own for the field's response): 2.9 min on 16 vCPUs (AMD EPYC).", "pydefect, finite-size charge corrections, 11 runs: 2 s each on 4 vCPUs (Intel Xeon), summing to 22 s.", "Its runs, timed or not, include those on the perfect crystal, and any on an element, but not those behind its hull of competing phases."]}}